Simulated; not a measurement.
{"series": "Capture at the levels of S_Si–Se_Si in silicon", "what_changes": "the charge", "about": "These values are gathered from the members' own records, and the series may have further members that aren't given here. A pair of members is compared in the methods that have both. The methods disagree on it if two put it in opposite orders, each by more than any stated margin, and it's otherwise too close to tell if one is within that margin. Signs are counted likewise. A percentage is null where the mean size is within the margin. Agreement between methods doesn't show that they're right.", "quantities": [{"quantity": "the level above the valence band, in eV", "methods_and_checks": ["DFT, in supercells of 120 to 224 sites, with the screened hybrid HSE06, r²SCAN with 1/ε∞ of exact exchange (DD-r²SCAN), the middle-range hybrid HISS and plain r²SCAN. Each has its own band edges and its own curves, along the line between the two charges' minima. A small v is a vacancy. HSE06's levels passed their lab check, missing 55 measured ones, mostly in Si, Ge and GaN, by 0.13 eV on average (10% of the gap), while HISS's and r²SCAN's failed it. HSE06's differences within a host missed by 0.14 eV, nearly their own mean size, its only three in oxides were about 0.4 eV too shallow, and no gate oxide or silicon nitride was checked."], "members": [{"member": "(+2/+1)", "HSE06": 0.78, "DD-r²SCAN": 0.71, "HISS": 1.06, "r²SCAN": 0.43}, {"member": "(+1/0)", "note": "Its own record has further notes.", "HSE06": 1.02, "DD-r²SCAN": 0.97, "HISS": 1.31, "r²SCAN": 0.67}], "agreement": {"margin": 0.03, "all methods": {"on_each_member's_sign": {"agree": 2, "disagree": 0}, "on_each_pair's_order": {"agree": 1, "disagree": 0}}, "DD-r²SCAN against HSE06": {"on_each_member's_sign": {"agree": 2, "disagree": 0}, "on_each_pair's_order": {"agree": 1, "disagree": 0}, "mean_difference": -0.06, "mean_absolute_difference_as_percent_of_the_mean_size": 6.7, "mean_absolute_difference_in_changes_between_members_as_percent_of_their_mean_size": 8.3}, "HISS against HSE06": {"on_each_member's_sign": {"agree": 2, "disagree": 0}, "on_each_pair's_order": {"agree": 1, "disagree": 0}, "mean_difference": 0.285, "mean_absolute_difference_as_percent_of_the_mean_size": 31.7, "mean_absolute_difference_in_changes_between_members_as_percent_of_their_mean_size": 4.2}, "r²SCAN against HSE06": {"on_each_member's_sign": {"agree": 2, "disagree": 0}, "on_each_pair's_order": {"agree": 1, "disagree": 0}, "mean_difference": -0.35, "mean_absolute_difference_as_percent_of_the_mean_size": 38.9, "mean_absolute_difference_in_changes_between_members_as_percent_of_their_mean_size": 0.0}}}, {"quantity": "the mean of the two charges' relaxation energies, in eV", "methods_and_checks": ["DFT, in supercells of 120 to 224 sites, with the screened hybrid HSE06, r²SCAN with 1/ε∞ of exact exchange (DD-r²SCAN), the middle-range hybrid HISS and plain r²SCAN. Each has its own band edges and its own curves, along the line between the two charges' minima. A small v is a vacancy. These missed their lab check: 20 in HSE06, mostly in GaN, were too large by 0.17 eV on average (53% of their mean), as an offset and not a factor, though changes within a host were good to 28%."], "members": [{"member": "(+2/+1)", "HSE06": 0.02, "DD-r²SCAN": 0.02, "HISS": 0.02, "r²SCAN": 0.02}, {"member": "(+1/0)", "note": "Its own record has further notes.", "HSE06": 0.01, "DD-r²SCAN": 0.02, "HISS": 0.01, "r²SCAN": 0.01}], "agreement": {"margin": 0.03, "all methods": {"on_each_member's_sign": {"agree": 0, "disagree": 0, "too_close_to_tell": 2}, "on_each_pair's_order": {"agree": 0, "disagree": 0, "too_close_to_tell": 1}}, "DD-r²SCAN against HSE06": {"on_each_member's_sign": {"agree": 0, "disagree": 0, "too_close_to_tell": 2}, "on_each_pair's_order": {"agree": 0, "disagree": 0, "too_close_to_tell": 1}, "mean_difference": 0.005, "mean_absolute_difference_as_percent_of_the_mean_size": null, "mean_absolute_difference_in_changes_between_members_as_percent_of_their_mean_size": null}, "HISS against HSE06": {"on_each_member's_sign": {"agree": 0, "disagree": 0, "too_close_to_tell": 2}, "on_each_pair's_order": {"agree": 0, "disagree": 0, "too_close_to_tell": 1}, "mean_difference": 0.0, "mean_absolute_difference_as_percent_of_the_mean_size": null, "mean_absolute_difference_in_changes_between_members_as_percent_of_their_mean_size": null}, "r²SCAN against HSE06": {"on_each_member's_sign": {"agree": 0, "disagree": 0, "too_close_to_tell": 2}, "on_each_pair's_order": {"agree": 0, "disagree": 0, "too_close_to_tell": 1}, "mean_difference": 0.0, "mean_absolute_difference_as_percent_of_the_mean_size": null, "mean_absolute_difference_in_changes_between_members_as_percent_of_their_mean_size": null}}}]}